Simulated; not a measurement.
{"formula": "ZrZnGe", "space_group": "I4/mmm", "property": "electric field gradients and quadrupole couplings", "method": {"name": "r²SCAN", "program": "dft", "known_error": "In our tests on 74 crystals, 83 quadrupole couplings of various elements lay typically 10% from the measured ones, and within 25% four times in five, though small ones can be far off."}, "notes": ["The gradients are for atoms at rest. Vzz is the tensor's principal value of largest size. A coupling is the size of eQVzz/h, for the isotope's tabulated quadrupole moment Q (Stone, IAEA, INDC(NDS)-0833, 2021)."], "caution": "Some of these results are doubtful; see the notes after them.", "structure": {"cell": {"a": 3.89, "c": 13.758}, "sites": [["Zr", "4e", 0, 0, 0.1629], ["Zn", "4c", 0, 0.5, 0], ["Ge", "4e", 0, 0, 0.3601]], "relaxed_in": "r²SCAN", "starting_structure": "a guess, made by putting other elements into another crystal's structure, and relaxing or resizing it with learned potentials"}, "values": {"sites": {"Zr": {"Vzz_1e21_V_per_m2": -0.37, "asymmetry": 0.0, "isotope": "91Zr", "quadrupole_coupling_size_MHz": 1.58, "highest_NQR_line_MHz": 0.474}, "Zn": {"Vzz_1e21_V_per_m2": 2.66, "asymmetry": 0.15, "Vzz_axis": "at right angles to c", "isotope": "67Zn", "quadrupole_coupling_size_MHz": 7.83, "highest_NQR_line_MHz": 2.34}, "Ge": {"Vzz_1e21_V_per_m2": 4.2, "asymmetry": 0.0, "isotope": "73Ge", "quadrupole_coupling_size_MHz": 19.9, "highest_NQR_line_MHz": 3.32}}}, "ground_state": {"method": "r²SCAN", "program": "dft", "energy_above_hull_meV_per_atom": 0, "magnetic_order": "none"}, "notes_on_the_results": {"notes": ["Among the atoms of Zn, Vzz lies along 2 different directions.", "At Zr and Ge, a coarser mesh of k-points may change the gradient by up to a quarter, or by 0.04 × 10²¹ V/m² where it is small.", "The remaining notes are on the crystal's structure and ground state.", "Learned potentials relaxed some other structures of this formula and put them higher, and DFT didn't calculate them, so one may still be lower."]}, "run_times": {"this_property": ["r²SCAN single point with electric field gradients (6 atoms, 3,888 k-points): 11 s on 16 vCPUs (AMD EPYC).", "r²SCAN single point with electric field gradients (6 atoms, 1,728 k-points): 15 s on 4 vCPUs (AMD EPYC).", "Together these used 3.9 vCPU-minutes."]}}